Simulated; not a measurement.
{"formula": "La6Zn2N", "space_group": "P2_1/c", "property": "Bader charges", "method": {"name": "r²SCAN, with Bader's analysis of the density", "program": "our DFT code", "known_error": "In our tests on over 100 crystals, our DFT code's and VASP's mean charges of an element differed by 0.01 e in the median, and by about 0.3 e at most, in perchlorates, where our DFT code's match a calculation with all the electrons."}, "notes": ["Sites are numbered by element in the order of the structure's list, and are given only where an element's atoms differ by 0.05 e or more.", "A Bader charge is not an oxidation state: in a salt it's usually smaller, and in an alloy it also counts how the atoms share the space.", "Our own script averages the atoms' charges, and gives any maximum of the density on a bond between two like atoms of a non-metal or metalloid to those atoms.", "Electrons between the atoms, as in an electride, count as an atom's unless the density has a maximum there."], "caution": "The crystal's structure or ground state is in some doubt; see the notes after the results.", "structure": {"cell": {"a": 6.78, "b": 7.391, "c": 12.491, "beta": 121.78}, "sites": [["La", "4e", 0.1339, 0.205, 0.4507], ["La", "4e", 0.2617, 0.6788, 0.45], ["La", "4e", 0.3491, 0.0197, 0.2328], ["Zn", "4e", 0.181, 0.0864, 0.7411], ["N", "2a", 0, 0, 0]], "relaxed_in": "r²SCAN", "starting_structure": "a calculated one from the Alexandria database"}, "values": {"mean_charges_e": {"La": 0.89, "Zn": -1.64, "N": -1.81}, "charges_of_unlike_sites_e": {"La1": 0.84, "La2": 0.86, "La3": 0.96}, "mean_basin_volumes_Å3": {"La": 30.4, "Zn": 32.9, "N": 14.9}, "electrons_outside_the_atoms_per_formula_unit": 0.23}, "ground_state": {"method": "r²SCAN", "program": "our DFT code", "energy_above_hull_meV_per_atom": 54, "magnetic_order": "ferromagnetic", "kind_of_order_is_decided_in_this_method": false}, "notes_on_the_results": {"notes": ["The density has maxima away from the nuclei, whose 0.23 electrons per formula unit belong to no atom.", "The remaining notes are on the crystal's structure and ground state.", "The magnetic order is undecided, since the lowest states are too close to rank with confidence. DFT often gives a metal weak moments that the real one lacks, so this one's may not be real."]}, "run_times": {"this_property": ["Our DFT code, r²SCAN single point with Bader charges, 2 runs (18 atoms, 180 k-points, spin-polarised): 2.5 to 2.8 min each on 16 vCPUs."]}}